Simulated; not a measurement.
{"series": "Core levels after adsorption of single atoms on bare Al(111)", "what_changes": "the element", "about": "These values are gathered from the members' own records, and the series may have further members that aren't given here. A pair of members is compared in the methods that have both. The methods disagree on it if two put it in opposite orders, each by more than any stated margin, and it's otherwise too close to tell if one is within that margin. Signs are counted likewise. A percentage is null where the mean size is within the margin. Agreement between methods doesn't show that they're right.", "quantities": [{"quantity": "shift from the substrate's own line, of a surface atom that the species has changed, in eV", "methods_and_checks": ["Plane-wave PAW DFT in VASP 6.6.1, as the difference of total energies with and without a core hole, corrected on a surface for the hole's periodic images. Each functional takes the same structure, which r²SCAN+rVV10 in our DFT code relaxed, mostly from a learned potential's proposal. Each element's binding energies are tied to one measured line, so the functionals' agreement on their size shows little, and it's their changes between members that test them. The runs have a frozen core, and on our test molecules r²SCAN's 2p shifts of Al, Si, P and S were on average 6 to 7% larger than all-electron PySCF's, by up to 0.6 eV, and some metals' were off by as large a share or more. A small shift whose initial- and final-state parts nearly cancel can be off by a larger one. A member with unlike atoms of an element gives the sort that its note names. Unless the quantity names an element, that atom can be of another element from one member to the next, as the one that binds comes first. Outside metals each face has its own zero, its vacuum level, so a change of binding energy between faces includes that of their potentials, and spectra wouldn't show it as it stands. Members can differ in their site and coverage, and their own records have the known errors."], "members": [{"member": "N", "note": "2p3/2 of surface Al bonded to 9 Al, and to N of the species; its sort is unchecked against measurements", "r²SCAN": 0.08, "RPBE": 0.1, "PBEsol": 0.11}, {"member": "O", "note": "2p3/2 of surface Al bonded to 9 Al, and to O of the species; its sort is unchecked against measurements", "r²SCAN": 0.48, "RPBE": 0.48, "PBEsol": 0.48}, {"member": "F", "note": "2p3/2 of surface Al bonded to 6 Al, and to F of the species; its sort is unchecked against measurements", "r²SCAN": 0.29, "RPBE": 0.31, "PBEsol": 0.3}, {"member": "Cl", "note": "2p3/2 of surface Al bonded to 6 Al, and to Cl of the species; its sort is unchecked against measurements", "r²SCAN": 0.37, "RPBE": 0.38, "PBEsol": 0.38}], "agreement": {"margin": 0.1, "all methods": {"on_each_member's_sign": {"agree": 3, "disagree": 0, "too_close_to_tell": 1}, "on_each_pair's_order": {"agree": 4, "disagree": 0, "too_close_to_tell": 2}}, "RPBE against r²SCAN": {"on_each_member's_sign": {"agree": 3, "disagree": 0, "too_close_to_tell": 1}, "on_each_pair's_order": {"agree": 4, "disagree": 0, "too_close_to_tell": 2}, "mean_difference": 0.0125, "mean_absolute_difference_as_percent_of_the_mean_size": 4.1, "mean_absolute_difference_in_changes_between_members_as_percent_of_their_mean_size": 5.5}, "PBEsol against r²SCAN": {"on_each_member's_sign": {"agree": 3, "disagree": 0, "too_close_to_tell": 1}, "on_each_pair's_order": {"agree": 4, "disagree": 0, "too_close_to_tell": 2}, "mean_difference": 0.0125, "mean_absolute_difference_as_percent_of_the_mean_size": 4.1, "mean_absolute_difference_in_changes_between_members_as_percent_of_their_mean_size": 7.0}}}]}